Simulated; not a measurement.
{"title": "A matched pair for the selective deposition of Mo: Mo(NMe₂)₄, with no inhibitor, on Mo(110) and on Si₃N₄", "precursor": "Mo(NMe₂)₄ [tetrakis(dimethylamido)molybdenum]", "co-reactant": "H₂ [hydrogen]", "series": ["Selective deposition: each precursor, with no inhibitor, on two surfaces. The first is bare Mo(110), and the second is amorphous Si₃N₄ with 4.3 NH₂ and 4.3 NH per nm²", "Selective deposition: Mo(NMe₂)₄ [tetrakis(dimethylamido)molybdenum], with no inhibitor, on two surfaces. The first is bare Mo(110), and the second is each member in turn"], "method": "Plane-wave PAW DFT, on periodic slabs. Learned potentials quenched any glass and proposed the poses and paths, and r²SCAN+rVV10 refined the lowest, so it gives the structures, bond lengths and charges. The other functionals' energies are single points on those structures, with hybrids only where the slab has a gap. A lower pose or path may exist, and only a few sorts of first reaction were searched.", "known_errors": "Such calculations failed our test of whether they predict a measured selectivity. A kinetic rule, which we fixed beforehand, turned their energies into a call of growth on one surface, on the other, or with no selectivity. It was right for 22 of 50 published cases (44%), where always saying “no selectivity” is right for 25. Of the 25 selective cases it got 6 and had 3 backwards, and it called 9 of the other 25 selective. Where all the functionals agreed it was right for 19 of 38. On 24 further cases it got 11, as does that same guess. This tests the slabs, the energies and that rule together, and says nothing of any one energy's accuracy. The simpler comparisons of rates that are given here weren't tested themselves, and neither they nor the methods' agreement should be read as a forecast of whether or where a film grows. Each surface is one small, ideal patch, which is taken to stay as it is. A rate is that of the most reactive site that was found, however scarce, so a face with few such sites can seem as reactive as one with many. Steps, grain boundaries, dirt, later reactions, the precursor's decomposition in the gas and the growth of nuclei are left out, so a ratio of first steps' rates isn't a film's selectivity. This method's transition states missed our check against measurements: r²SCAN+rVV10 put 18 of 19, mostly of small molecules on silicon and metals, lower against the gas than experiments do, and was off by 0.38 eV on average (76% of their mean size, or 3.7 decades in a rate at 250 °C), and rev-vdW-DF2 by 0.30 eV (59%). A second check judged r²SCAN+rVV10's mean errors by pass marks that we fixed beforehand. Its measurements are mostly of small molecules, and its desorptions mostly of weakly bound ones, near 200 K. The 55 free-energy barriers to desorption from metals were 22% off, mostly too high, which passes, but is no better than guessing one value for all (rev-vdW-DF2 was 30% off, mostly too low, and misses). Without Au and Ag r²SCAN+rVV10's error is 32%, which would miss. The 31 on bare oxides and graphite were 18% off, which passes (rev-vdW-DF2 was 29% off, and misses). The 20 prefactors of desorption were 1.5 decades off, mostly too high, which only just passes, but is no better than guessing one value for all. The 16 free-energy barriers to a first reaction on metals were 26% off, mostly too low, which misses (rev-vdW-DF2 was 26% off, mostly too low, and misses). The 14 free-energy barriers to a layer's decomposition on metals were 51% off, mostly too high, which misses, and is no better than guessing one value for all (rev-vdW-DF2 was 50% off, and misses). The worst was four times too high, in a perfect layer that left its fragments no free site, and 3 more layers gave no value. The 10 chances that a precursor reacts at a collision were 4.2 decades off, too high in 8, which misses, and is no better than guessing one value for all (rev-vdW-DF2 was 4.0 decades off, too high in 8, and misses). About half of those references are our estimates from the dose that saturates a face, whereas the calculation is for its best site. The 12 chances that H₂ or CH₄ reacts at a collision with a metal were 1.6 decades off, too high in 12, which passes (rev-vdW-DF2 was 1.0 decades off, too high in 10, and passes). The 43 full layers' densities were 27% off, which misses. On metals the outcome was right for 42 of 43 molecules that react on heating, and 18 of 27 that leave whole, which misses. Another 5 of its slowest cases hadn't ended. No rate was checked for a precursor of Mo, Ru or Hf, on a native oxide, or for any precursor on a layer. The Si₃N₄ slab isn't in its lowest form. The values here count from the slab as it was prepared, unless they say otherwise.", "definitions": "Energies are electronic ones, in eV, with no zero-point term. A binding energy, a top and a reaction energy count from the surface and the molecule apart, and are negative where they lie lower. A reaction's top is its highest saddle, or what stands in for one, and its products may lie higher still. Its barrier is that top above the whole molecule's bound state, as it's given. No barrier was searched between that state and the gas or a path's start, so the desorption barrier is taken as the binding's size. A reaction's values are those of the site where its path was followed, and its product may lie lower at another. A table of the fastest reaction's rates takes each method's own fastest at each temperature. A star marks what is bound to the surface, and ·H a molecule or ligand that has taken up a hydrogen.", "rates": {"about": "Rates are by transition-state theory, from each named method's energies on r²SCAN+rVV10's structures, with a value for each temperature. The spread is the range of the methods' logarithms. rev-vdW-DF2 and optB88-vdW are close kin, so their agreement shows little. Gases are ideal, with their translation, rigid rotation, symmetry number and spin. Calculated vibrations are r²SCAN+rVV10's harmonic ones, of the whole molecule and of the surface's light atoms that it engages. A small imaginary one counts as real, and any under 50 cm⁻¹ is raised to that. Estimated vibrations come from a rule of ours, which turns a gas's rigid motions into soft vibrations and is fitted to calculated ones, so their prefactors are only typical ones. On 919 calculated states, most of them outside that fit, it misses the free energy's thermal part by 12% on average (about 13-fold in a rate at 280 °C), and by far more with bulky ligands, so it's shifted to match a like calculated state where there is one. Every site is taken to cover 0.2 nm², to match the calculated one, to ignore its neighbours and to trap each molecule that strikes it while it's empty. Desorption follows from that by detailed balance. “At once” marks a constant over kT/h, about 10¹³ s⁻¹, where this theory fails and no spread is given. A reaction's rate is how fast an unreacted site is converted for good, if that were its only reaction. A product can fall back until its by-product leaves, or until a further step uses it up, which is assumed to take a second. Only the time that a site spends unreacted is counted, so a rate can exceed that step's. An H atom that splits off an arriving molecule on a metal is assumed not to return. The rate includes the wait for a molecule, so it can't exceed the collisions, and methods that all reach that limit may still differ on the barrier. Tunnelling, other conformers and a weakly bound molecule's free gliding are left out, so the spread isn't the whole error. These are single steps on an ideal face, and not rates of growth.", "celsius": [150, 250, 350], "pressures_Pa": {"precursor": 10, "co-reactant": 100}}, "surfaces": {"Mo(110)": {"is": "bare Mo(110)", "work_function_eV": {"r²SCAN+rVV10": 4.74}}, "Si₃N₄": {"is": "amorphous Si₃N₄ with 4.3 NH₂ and 4.3 NH per nm²", "note": "This is one patch of 1.2 nm² of one glass, whose sites differ from each other and from other patches'. Its top has tetrahedra that share an edge, which may be unusually reactive.", "its_form_here": "These are the values of another form of the surface, 0.02 eV below the prepared one in r²SCAN+rVV10, to which it relaxed once a molecule was taken off.", "slab's_band_edges_from_the_vacuum_eV": {"r²SCAN+rVV10": {"highest_filled": -4.76, "lowest_empty": -0.85}, "HSE06-D3(BJ)": {"highest_filled": -5.39, "lowest_empty": -0.79}}}}, "precursor_on_the_clean_surfaces": {"Mo(110)": {"cell": "1.12 nm², 64 atoms before the gas, 3×3 k-points and 510 eV", "doubts": ["Some of these results are doubtful; see the notes after them."], "whole_molecule": {"held_by": "4 bonds between its Mo and the face's Mo and 3 bonds between its N and the face's Mo", "shortest_distances_Å": {"its Mo to the face's Mo": 2.58, "its N to the face's Mo": 2.17}, "its_most_stretched_bond": "Mo–N, by 21%", "bader_charge_of_the_bound_molecule_e": -1.09, "binding_energy_eV": {"r²SCAN+rVV10": -4.32, "rev-vdW-DF2": -3.89, "optB88-vdW": -3.87, "spread": "0.45 eV (10%)"}, "vibrations": "calculated", "desorption": {"log10_prefactor_per_second_at_250_C": 22.2, "log10_rate_constant_per_second": {"r²SCAN+rVV10": [-28.9, -19.1, -12.5], "rev-vdW-DF2": [-23.8, -15.0, -9.1], "optB88-vdW": [-23.6, -14.8, -8.9], "spread": [5.3, 4.3, 3.6]}}}, "fastest_reaction_by_r²SCAN+rVV10_at_250_C": {"equation": "Mo(NMe₂)₄ → C₈H₂₃MoN₄* + H*, by C–H scission", "doubts": ["Some of these results are doubtful; see the notes after them."], "sort": "scission of one of its C–H bonds", "lengths_at_its_top_Å": {"C–H, parting": 1.52}, "bader_charge_of_the_gas's_atoms_at_its_end_e": -1.89, "barrier_eV": {"r²SCAN+rVV10": 0.38, "rev-vdW-DF2": 0.35, "optB88-vdW": 0.45, "spread": "0.10 eV (26%)"}, "top_eV": {"r²SCAN+rVV10": -3.94, "rev-vdW-DF2": -3.54, "optB88-vdW": -3.42, "spread": "0.52 eV (13%)"}, "reaction_energy_eV": {"r²SCAN+rVV10": -5.67, "rev-vdW-DF2": -5.12, "optB88-vdW": -4.99, "spread": "0.68 eV (12%)"}, "vibrations": "calculated and estimated", "log10_prefactor_per_second_at_250_C": 13.0, "notes_on_the_results": {"doubts": ["Its reaction energy is that of a lower form of the product, to which no way was calculated."]}}, "log10_rate_of_the_fastest_reaction_per_site_per_second": {"r²SCAN+rVV10": [4.2, 4.1, 4.1], "rev-vdW-DF2": [4.2, 4.1, 4.1], "optB88-vdW": [4.2, 4.1, 4.1], "spread": [0.0, 0.0, 0.0]}, "other_reactions": [{"equation": "Mo(NMe₂)₄ → Mo(NMe₂)₃* + NMe₂*", "doubts": ["Some of these results are doubtful; see the notes after them."], "r²SCAN+rVV10": {"top_eV": -4.27, "reaction_energy_eV": -5.16}, "notes_on_the_results": {"doubts": ["One of its bonds parts where no saddle was located, so its saddle is that of another stage."]}}], "notes_on_the_results": {"doubts": ["The bound molecule has a bond far longer than in the gas (Mo–N, by 21%), so it's only loosely called whole."]}}, "Si₃N₄": {"cell": "1.16 nm², 105 atoms before the gas, 1×1 k-points and 510 eV", "doubts": ["Some of these results are doubtful; see the notes after them."], "whole_molecule": {"held_by": "no bond or hydrogen bond, going by distances", "shortest_distances_Å": {"its H to the face's H": 2.0}, "bader_charge_of_the_bound_molecule_e": -0.01, "binding_energy_eV": {"r²SCAN+rVV10": -0.83, "rev-vdW-DF2": -0.71, "optB88-vdW": -1.03, "HSE06-D3(BJ)": -0.99, "ωB97M-V": -0.95, "spread": "0.32 eV (39%)"}, "vibrations": "calculated", "desorption": {"log10_prefactor_per_second_at_250_C": 18.6, "log10_rate_constant_per_second": {"r²SCAN+rVV10": [9.9, 11.6, 12.7], "rev-vdW-DF2": [11.4, 12.8, "at once"], "optB88-vdW": [7.5, 9.7, 11.1], "HSE06-D3(BJ)": [8.0, 10.1, 11.4], "ωB97M-V": [8.5, 10.4, 11.7], "spread": [3.9, 3.1, null]}}}, "fastest_reaction_by_r²SCAN+rVV10_at_250_C": {"equation": "N–H* + Mo(NMe₂)₄ → N–Mo(NMe₂)₃* + HNMe₂", "doubts": ["Some of these results are doubtful; see the notes after them."], "sort": "exchange of its NMe₂ with the face's N–H", "lengths_at_its_top_Å": {"N–H, parting": 1.35, "H–N, forming": 1.24, "Mo–N, forming": 2.47}, "barrier_eV": {"r²SCAN+rVV10": 0.71, "rev-vdW-DF2": 0.74, "optB88-vdW": 0.75, "HSE06-D3(BJ)": 0.79, "ωB97M-V": 0.79, "spread": "0.08 eV (11%)"}, "top_eV": {"r²SCAN+rVV10": -0.12, "rev-vdW-DF2": 0.03, "optB88-vdW": -0.28, "HSE06-D3(BJ)": -0.2, "ωB97M-V": -0.16, "spread": "0.31 eV (258%)"}, "reaction_energy_with_the_by_product_in_the_gas_eV": {"r²SCAN+rVV10": -0.39, "rev-vdW-DF2": -0.31, "optB88-vdW": -0.54, "HSE06-D3(BJ)": -0.61, "ωB97M-V": -0.53, "spread": "0.30 eV (77%)"}, "desorption_barrier_of_the_by_product_eV": {"r²SCAN+rVV10": 0.31, "rev-vdW-DF2": -0.13, "optB88-vdW": 0.04, "HSE06-D3(BJ)": 0.13, "ωB97M-V": 0.17, "spread": "0.44 eV (142%)"}, "vibrations": "calculated", "log10_prefactor_per_second_at_250_C": 11.9, "notes_on_the_results": {"doubts": ["The total spin changes on its way, and that crossing wasn't calculated."]}}, "log10_rate_of_the_fastest_reaction_per_site_per_second": {"r²SCAN+rVV10": [-1.3, -1.6, -1.8], "rev-vdW-DF2": [-3.1, -3.0, -3.0], "optB88-vdW": [0.6, -0.1, -0.5], "HSE06-D3(BJ)": [-0.4, -0.9, -1.1], "ωB97M-V": [-0.8, -1.2, -1.4], "spread": [3.7, 2.9, 2.5]}, "other_reactions": [{"equation": "Mo(NMe₂)₄ → MoC₈H₂₄N₄*, with new covalent bonds, with further changes of bonds", "r²SCAN+rVV10": {"top_eV": 0.61, "reaction_energy_eV": -1.34}, "notes_on_the_results": {"doubts": ["Bonds other than its own changed too, and the energies include that."]}}], "notes_on_the_results": {"doubts": ["D3's coefficients for Mo switch near these structures, by a step of about 0.11 eV for each such atom, so HSE06-D3(BJ)'s values are less sure."]}}}, "co_reactant_on_the_clean_surface": {"Mo(110)": {"cell": "1.12 nm², 64 atoms before the gas, 3×3 k-points and 510 eV", "whole_molecule": {"held_by": "2 bonds between its H and the face's Mo", "shortest_distances_Å": {"its H to the face's Mo": 1.88}, "its_most_stretched_bond": "H–H, by 17%", "bader_charge_of_the_bound_molecule_e": -0.17, "binding_energy_eV": {"r²SCAN+rVV10": -0.5, "rev-vdW-DF2": -0.4, "optB88-vdW": -0.35, "spread": "0.15 eV (30%)"}, "vibrations": "calculated", "desorption": {"log10_prefactor_per_second_at_250_C": 14.5, "log10_rate_constant_per_second": {"r²SCAN+rVV10": [9.2, 10.2, 10.9], "rev-vdW-DF2": [10.3, 11.1, 11.7], "optB88-vdW": [10.9, 11.6, 12.1], "spread": [1.7, 1.4, 1.2]}}}, "fastest_reaction_by_r²SCAN+rVV10_at_250_C": {"equation": "H₂ → H* + H*", "sort": "scission of its H–H bond", "lengths_at_its_top_Å": {"H–H, parting": 1.06}, "bader_charge_of_the_gas's_atoms_at_its_end_e": -0.98, "barrier_eV": {"r²SCAN+rVV10": 0.05, "rev-vdW-DF2": 0.07, "optB88-vdW": 0.08, "spread": "0.03 eV"}, "top_eV": {"r²SCAN+rVV10": -0.45, "rev-vdW-DF2": -0.34, "optB88-vdW": -0.27, "spread": "0.18 eV (40%)"}, "reaction_energy_eV": {"r²SCAN+rVV10": -1.62, "rev-vdW-DF2": -1.41, "optB88-vdW": -1.33, "spread": "0.29 eV (18%)"}, "vibrations": "calculated"}, "log10_rate_of_the_fastest_reaction_per_site_per_second": {"r²SCAN+rVV10": [6.3, 6.2, 6.2], "rev-vdW-DF2": [6.3, 6.2, 6.1], "optB88-vdW": [6.2, 6.2, 6.1], "spread": [0.1, 0.0, 0.1]}}}, "co_reactant_on_what_the_precursor_leaves_at_250_C": {"Si₃N₄": {"the_fragment": "It's the product of N–H* + Mo(NMe₂)₄ → N–Mo(NMe₂)₃* + HNMe₂. The fragment is taken as given. By r²SCAN+rVV10 at 250 °C and 10 Pa it forms at 10^-1.6 s⁻¹ for each site. That first reaction has doubts of its own. An atom that is called the face's may be the fragment's.", "cell": "1.16 nm², 132 atoms before the gas, 1×1 k-points and 510 eV", "doubts": ["Some of these results are doubtful; see the notes after them."], "whole_molecule": {"held_by": "2 bonds between its H and the face's Mo", "shortest_distances_Å": {"its H to the face's Mo": 1.83}, "its_most_stretched_bond": "H–H, by 16%", "bader_charge_of_the_bound_molecule_e": -0.13, "binding_energy_eV": {"r²SCAN+rVV10": -0.15, "rev-vdW-DF2": -0.06, "optB88-vdW": -0.05, "HSE06-D3(BJ)": 0.09, "ωB97M-V": 0.05, "spread": "0.24 eV (160%)"}, "vibrations": "calculated", "desorption": {"log10_rate_constant_per_second": {"r²SCAN+rVV10": ["at once", "at once", "at once"], "rev-vdW-DF2": ["at once", "at once", "at once"], "optB88-vdW": ["at once", "at once", "at once"], "HSE06-D3(BJ)": ["at once", "at once", "at once"], "ωB97M-V": ["at once", "at once", "at once"]}}}, "fastest_reaction_by_r²SCAN+rVV10_at_250_C": {"equation": "Mo(NMe₂)₃* + H₂ → MoH(NMe₂)₂* + HNMe₂", "sort": "transfer of its hydrogen to the fragment's NMe₂", "lengths_at_its_top_Å": {"H–H, parting": 1.01, "H–N, forming": 1.32, "Mo–H, forming": 1.92}, "barrier_eV": {"r²SCAN+rVV10": 1.04, "rev-vdW-DF2": 1.04, "optB88-vdW": 1.06, "HSE06-D3(BJ)": 0.91, "ωB97M-V": 0.9, "spread": "0.16 eV (15%)"}, "top_eV": {"r²SCAN+rVV10": 0.89, "rev-vdW-DF2": 0.98, "optB88-vdW": 1.01, "HSE06-D3(BJ)": 1.0, "ωB97M-V": 0.95, "spread": "0.12 eV (13%)"}, "reaction_energy_with_the_by_product_in_the_gas_eV": {"r²SCAN+rVV10": 0.91, "rev-vdW-DF2": 0.96, "optB88-vdW": 1.08, "HSE06-D3(BJ)": 0.87, "ωB97M-V": 0.82, "spread": "0.26 eV (29%)"}, "the_same_with_the_product_settled_to_a_lower_form_which_the_rates_do_not_use_eV": {"r²SCAN+rVV10": 0.81, "rev-vdW-DF2": 0.87, "optB88-vdW": 1.01, "HSE06-D3(BJ)": 0.76, "ωB97M-V": 0.77, "spread": "0.25 eV (31%)"}, "desorption_barrier_of_the_by_product_eV": {"r²SCAN+rVV10": 0.95, "rev-vdW-DF2": 0.87, "optB88-vdW": 1.03, "HSE06-D3(BJ)": 0.97, "ωB97M-V": 1.09, "spread": "0.22 eV (23%)"}, "vibrations": "calculated", "log10_prefactor_per_second_at_250_C": 13.2}, "log10_rate_of_the_fastest_reaction_per_site_per_second": {"r²SCAN+rVV10": [-7.8, -5.7, -4.3], "rev-vdW-DF2": [-8.9, -6.5, -5.0], "optB88-vdW": [-9.2, -6.8, -5.2], "HSE06-D3(BJ)": [-9.1, -6.7, -5.1], "ωB97M-V": [-8.5, -6.2, -4.7], "spread": [1.4, 1.1, 0.9]}, "notes_on_the_results": {"doubts": ["D3's coefficients for Mo switch near these structures, by a step of about 0.11 eV for each such atom, so HSE06-D3(BJ)'s values are less sure."]}}}, "comparison": {"about": "These are calculated steps on ideal slabs, and no forecast of whether or where a film grows, even where the methods agree. A rule that we built on such steps called 22 of 50 published cases of selective deposition rightly (44%), where always saying “no selectivity” gets 25. What follows comes from the same states as the rates above. The precursor's uptake is how often an empty site gains it for at least a second. Where the bound molecule stays that long, every collision is assumed to count, less any that a calculated saddle before that state turns back. Otherwise it's the collisions times the chance of its likeliest reaction that leaves its central atom there. It has a range where a product can fall back or carry that atom off, or where the whole molecule, if it ignored its neighbours, would fill most sites but leaves within a second, as the further step that uses that state up takes a second or no time. Where r²SCAN+rVV10 has a by-product leave within that second, its calculated exit is the further step, and gives no range.", "log10_of_the_precursor's_uptake_on_Mo(110)_over_that_on_Si₃N₄": {"r²SCAN+rVV10": [5.5, 5.7, 5.9], "rev-vdW-DF2": [7.3, 7.2, 7.1], "optB88-vdW": [3.6, 4.2, 4.6], "spread": [3.7, 3.0, 2.5]}, "at_250_C": "By r²SCAN+rVV10, on Mo(110) the precursor binds by 4.3 eV and stays, and is assumed to be taken up at every collision, which is an upper limit, as any barrier on its way in is left out. On Mo(110) its bound state already has a bond far longer than in the gas, and so is partly reacted. On Si₃N₄ the precursor is taken up by reacting (N–H* + Mo(NMe₂)₄ → N–Mo(NMe₂)₃* + HNMe₂), at about 10^-2 s⁻¹. Its calculated uptake is at least tenfold faster on Mo(110) by all 3 methods."}, "run_times": {"about": "Measured hours of all the calculations that this pair draws on, most of which other records share. A card is a GPU.", "programs": ["dft", "dft", "PET-MAD-S 1.6.0", "simple-dftd3 1.7"], "r²SCAN+rVV10": {"core_hours": 604.84}, "rev-vdW-DF2": {"core_hours": 35.33}, "optB88-vdW": {"core_hours": 35.76}, "HSE06-D3(BJ)": {"core_hours": 27.14, "card_hours": 0.07}, "ωB97M-V": {"core_hours": 84.87, "card_hours": 0.15}, "searches, and other runs": {"core_hours": 123.22, "card_hours": 0.06}}}